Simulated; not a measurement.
{"formula": "La5Si2P2", "space_group": "Cmce", "property": "surface energy and work function", "of": {"face": "(0 0 1)", "termination": "2 La, with Si at 0.47 Å beneath it as cut"}, "method": {"name": "r²SCAN+rVV10 on a slab", "program": "dft", "known_error": "In our r²SCAN tests on four faces of Fe and Ni, work functions were 0.25 to 1.0 eV too low, and Fe's mean surface energy matched measurement; other magnets' are untested."}, "notes": ["The slab was started in the crystal's magnetic order, and no other was tried at the face.", "The surface stress is rough: in our test on one face of a metal, it went from 0.8 to 1.9 N/m with the mesh and the thickness.", "The cut breaks 10.0 La–La (3.49 to 3.70 Å), 10.0 La–Si (3.25 to 3.26 Å) and 6.7 La–P (3.12 Å) bonds per nm², for the two new faces together.", "The slab is bare and stoichiometric. A learned potential (PET-OMat) chose its cut and starting positions, from which r²SCAN+rVV10 relaxed it. A reconstruction may have been missed, and no other thickness was tried."], "caution": "The crystal's structure or ground state is in some doubt; see the notes after the results.", "values": {"surface_energy_J_per_m2": 0.98, "work_function_eV": 2.52, "tensile_surface_stress_averaged_over_directions_N_per_m": 0.7, "outer_atoms_move_out_from_slab_middle_A": {"La": -0.21}}, "structure": {"cell": {"a": 15.098, "b": 7.925, "c": 8.039}, "sites": [["La", "4a", 0, 0, 0], ["La", "16g", 0.1428, 0.1762, 0.3305], ["Si", "8f", 0, 0.1107, 0.6109], ["P", "8d", 0.2, 0, 0]], "relaxed_in": "r²SCAN+rVV10", "starting_structure": "a calculated one from the Alexandria database", "slab": {"atoms": 36, "thickness_A": 16.1, "surface_cell": {"a": 7.92, "b": 8.53, "gamma": 117.7}}}, "ground_state": {"method": "r²SCAN+rVV10", "program": "dft", "energy_above_hull_meV_per_atom": 14, "magnetic_order": "ferromagnetic", "kind_of_order_is_decided_in_this_method": false}, "notes_on_the_results": {"notes": ["The remaining notes are on the crystal's structure and ground state.", "The magnetic order is undecided, since the lowest states are too close to rank with confidence. DFT often gives a metal weak moments that the real one lacks, so this one's may not be real."]}, "run_times": {"this_property": ["The learned potential PET-OMat, first guess at the structure, which DFT may not use (18 atoms): 9 s on 4 vCPUs (Intel Xeon).", "The learned potential PET-OMat, screening and relaxations of candidate slabs, 3 runs (at most 96 atoms): from 56 s (1 face) to 4.1 min (13 faces) on 16 vCPUs (AMD EPYC), summing to 6.8 min.", "r²SCAN+rVV10 relaxation in a fixed cell, 6 runs (spin-polarised, cell with vacuum): from 2.3 min (36 atoms, 25 k-points, 4 steps) to 38 min (72 atoms, 15 k-points, 7 steps) on 16 vCPUs (Intel Xeon), summing to 70 min.", "r²SCAN+rVV10 single point, 9 runs: from 47 s (18 atoms, 441 k-points) to 19 min (72 atoms, 28 k-points, spin-polarised, cell with vacuum) on 16 vCPUs (Intel Xeon), summing to 58 min.", "Together these used 36 vCPU-hours.", "These runs were for 4 cuts of its faces together."]}}